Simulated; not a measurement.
{"material": "amorphous SiO₂/largely crystalline HfO₂ with an oxide layer of 75% Th and 25% Ge", "family": "dipole layers between amorphous silica and largely crystalline hafnia", "design": {"dopant": "Ge", "codopant": "Th", "share": 75}, "added_cations_1e14_per_cm2": {"Ge": 1.81, "Th": 5.44}, "method": "Learned potentials made this structure. NEP89 quenched the two films, and PET-MAD relaxed them, and then, with every mass set to 25 u, melted the middle of the stack at 5000 K, held it at 3200 K for 4.5 ps, cooled it to 1400 K in 9 ps and then to 100 K, and relaxed it. r²SCAN at 500 eV (PAW, Γ point, dipole correction) then relaxed it for up to 12 steps, towards 0.12 eV/Å. Atoms tagged 0 stayed where the potentials put them, and those tagged 2 moved as one body. The undoped stacks' and crystalline oxides' values were calculated beforehand in the DFT code, with the same PAW files. A threshold shift is the vacuum step of a blank, which is the same stack with a layer of HfO₂, less this stack's.", "check_against_measurements": "This method missed its check: for six elements, differences between mean shifts were 0.32 V off, where 0.25 was allowed and predicting no change gives 0.44. That supports a large change's direction, and not its size. The other quantities are unchecked. No measured shift was compared for Ge. No measured shift was compared for Th.", "limits": "There is no silicon channel, gate metal or fixed charge, and the layer was put at the interface by hand. The potentials have no explicit long-range electrostatics. PET-MAD's energies favour large dipoles more than r²SCAN's do, so it probably exaggerates differences between layers. The slab's free faces can set its gap. The melt's height is fixed by an assumed volume for each oxide, which the added thickness mostly repeats.", "note": "This is one small glass. Its step scatters from glass to glass by 0.6 to 1.2 V, depending on the layer, so only the mean of many is a prediction. A state's shares are as the DFT code divides it among the atoms, and another division would give other shares.", "zero_of_the_shifts": "The blank only adds HfO₂ to HfO₂, which should shift nothing, yet its vacuum step lies 0.26 ± 0.05 V from that of the stack with no layer, for an unknown cause. So the zero of these shifts is unsure by about that much, and those from the blank were mostly more negative than the measured ones.", "threshold_shift_of_all_cells_V": {"mean": -0.305, "standard_error": 0.062, "cells": 126, "mean_from_the_stack_with_no_layer": -0.036}, "r2SCAN": {"vacuum_step_hafnia_less_silica_eV": -1.836, "slab_gap_eV": 3.941, "highest_filled_state_shares": {"O": 0.94, "Si": 0.01, "Hf": 0.0, "Th": 0.04, "Ge": 0.0}, "lowest_empty_state_shares": {"O": 0.54, "Si": 0.01, "Hf": 0.11, "Th": 0.09, "Ge": 0.25}, "threshold_shift_V": 0.408, "largest_force_left_eV_per_angstrom": 0.045, "dopants": {"Ge": {"effective_coordination_number": 3.82, "oxygen_bond_angstrom": 1.765, "share_of_its_oxygens_on_Si": 0.0, "share_of_its_oxygens_on_Hf": 0.57}, "Th": {"effective_coordination_number": 5.11, "oxygen_bond_angstrom": 2.322, "share_of_its_oxygens_on_Si": 0.65, "share_of_its_oxygens_on_Hf": 0.27}}, "Si_O_Si_bridges": 39, "oxygens_on_one_Si": 18, "O_O_bonds": 0}, "structure_from_the_learned_potentials": {"cell_angstrom": [10.5, 10.5, 29.0], "elements": "O Si Si Si O O O Si O O O Si Si O Si O Si Si Si O Si O O Si O O O Si Si O O O O O Si O O Si O O Si O O O O Si O O Si O O O O Si O Si O O O Si Si O O Si O O O O O O O O O O O O O O O Hf O O O Hf O O O Hf O O Hf O Hf O O O O Hf O O O Hf O O Hf O O Hf Hf Hf O O O Hf O Hf O O O O O Hf Hf Hf Hf O O O Hf Hf O O Hf O O O Hf Hf Hf O Hf O O O O O Th O O O O Th Ge O O O O O O Th O O O Th Ge Th Th O", "tags": "001111000001101110010001101001100011101001111100110101001111100011011110122121111112121212212111211222211221211221212212121221111222122211212221111111111111111111111111", "positions_angstrom": [[3.377, 3.662, 5.69], [4.443, 4.417, 6.674], [7.2, 6.697, 8.837], [2.703, 3.01, 16.327], [9.658, 6.246, 11.138], [1.593, 6.602, 12.148], [4.053, 10.207, 8.139], [3.452, 9.07, 7.136], [10.32, 10.194, 5.504], [0.429, 7.787, 6.787], [9.6, 4.135, 7.002], [4.851, 6.845, 10.692], [4.876, 9.875, 9.565], [0.727, 4.237, 5.047], [6.038, 5.507, 15.21], [4.467, 0.266, 10.842], [0.464, 7.251, 11.17], [1.226, 7.245, 8.136], [0.24, 4.218, 8.12], [7.234, 4.414, 15.024], [5.361, 7.169, 6.619], [0.87, 9.965, 7.959], [9.397, 2.346, 5.013], [8.975, 8.793, 12.518], [0.776, 1.32, 9.79], [4.699, 8.564, 6.232], [7.388, 5.128, 12.284], [9.644, 3.925, 5.415], [10.428, 0.563, 8.634], [3.816, 5.729, 10.101], [9.097, 10.402, 9.267], [4.219, 6.012, 6.552], [7.773, 5.666, 7.646], [6.551, 6.678, 5.627], [0.948, 2.801, 10.442], [4.225, 2.447, 16.093], [10.37, 3.706, 9.594], [0.819, 9.331, 6.459], [2.374, 4.162, 15.224], [2.749, 7.837, 7.974], [1.814, 3.294, 5.893], [8.258, 7.903, 9.094], [2.759, 3.656, 17.886], [4.457, 7.049, 12.272], [6.553, 7.029, 15.253], [5.122, 1.379, 15.265], [6.019, 4.172, 6.282], [0.948, 5.666, 8.232], [7.936, 9.386, 9.734], [6.488, 9.951, 9.272], [9.992, 1.498, 7.381], [10.467, 8.642, 11.892], [1.41, 1.772, 5.483], [3.874, 4.11, 9.823], [2.364, 9.515, 6.008], [7.235, 5.285, 6.137], [8.589, 7.331, 13.193], [2.434, 3.429, 10.27], [0.841, 7.691, 9.662], [8.792, 5.851, 12.48], [9.745, 3.14, 13.011], [4.112, 3.984, 8.199], [5.928, 7.349, 8.147], [10.37, 1.303, 5.799], [6.403, 6.361, 10.25], [0.499, 2.789, 12.006], [1.483, 3.366, 7.491], [7.938, 9.226, 11.348], [4.537, 8.365, 10.153], [10.345, 9.587, 18.348], [4.998, 3.52, 10.838], [8.346, 4.826, 5.02], [1.607, 1.435, 20.211], [3.437, 5.303, 22.169], [10.435, 0.052, 22.166], [8.619, 1.44, 20.279], [6.935, 7.83, 21.979], [8.636, 3.972, 20.175], [7.034, 6.678, 18.387], [3.515, 7.918, 19.798], [5.282, 6.691, 20.298], [7.217, 4.096, 18.1], [9.209, 5.624, 16.579], [10.436, 3.829, 23.555], [3.46, 1.01, 18.454], [8.684, 2.535, 23.926], [5.082, 3.867, 19.648], [1.686, 1.166, 22.449], [5.319, 0.066, 16.249], [5.185, 7.788, 23.935], [3.437, 3.828, 23.552], [1.9, 9.212, 19.658], [5.188, 1.165, 22.449], [10.436, 4.271, 18.413], [1.641, 6.73, 20.313], [1.648, 1.74, 16.42], [3.434, 2.576, 21.966], [8.663, 0.188, 18.575], [5.225, 1.426, 20.258], [1.69, 4.975, 23.986], [3.436, 0.05, 22.163], [8.686, 6.421, 22.466], [1.685, 2.535, 23.92], [1.784, 9.647, 16.562], [1.669, 5.324, 18.743], [8.686, 10.232, 23.983], [10.437, 5.305, 22.173], [6.971, 8.086, 19.858], [10.435, 9.085, 23.562], [1.481, 0.368, 18.298], [3.395, 7.853, 14.849], [5.186, 2.534, 23.921], [10.428, 2.58, 21.968], [8.718, 5.437, 18.709], [5.186, 4.974, 23.985], [0.004, 8.258, 19.917], [10.427, 7.832, 21.98], [8.683, 7.789, 23.941], [6.015, 9.431, 13.741], [6.935, 2.578, 21.966], [8.327, 2.612, 12.447], [8.685, 1.168, 22.452], [6.922, 2.791, 19.832], [5.188, 6.417, 22.463], [6.937, 3.827, 23.554], [5.173, 9.213, 19.893], [7.055, 9.378, 18.082], [1.784, 3.972, 20.196], [5.29, 0.089, 18.379], [3.436, 9.083, 23.558], [6.938, 5.303, 22.171], [1.687, 10.23, 23.98], [10.408, 2.864, 19.916], [5.185, 10.23, 23.981], [1.683, 7.789, 23.933], [8.688, 4.976, 23.987], [5.392, 5.464, 18.452], [3.407, 2.604, 19.793], [6.936, 9.083, 23.561], [1.612, 6.77, 16.513], [1.686, 6.418, 22.463], [6.937, 0.05, 22.166], [3.434, 7.828, 21.978], [8.724, 6.722, 20.332], [10.428, 6.872, 18.415], [2.004, 10.234, 13.646], [2.942, 5.876, 13.758], [4.568, 1.263, 13.745], [8.654, 9.246, 20.12], [9.733, 8.403, 15.804], [8.751, 0.56, 16.418], [7.3, 9.075, 15.406], [10.287, 6.988, 16.577], [9.938, 2.407, 14.475], [10.279, 1.6, 18.345], [8.969, 9.857, 13.729], [3.479, 6.227, 18.589], [9.752, 4.768, 13.287], [5.026, 4.99, 13.972], [6.251, 3.317, 12.691], [3.92, 8.601, 17.764], [6.906, 1.482, 18.255], [5.107, 5.313, 16.524], [8.3, 2.85, 16.167], [2.8, 8.225, 16.451], [4.093, 9.664, 12.795], [0.395, 0.168, 14.903], [6.644, 1.936, 15.007]]}, "structure_after_r2SCAN": {"cell_angstrom": [10.5, 10.5, 29.0], "elements": "O Si Si Si O O O Si O O O Si Si O Si O Si Si Si O Si O O Si O O O Si Si O O O O O Si O O Si O O Si O O O O Si O O Si O O O O Si O Si O O O Si Si O O Si O O O O O O O O O O O O O O O Hf O O O Hf O O O Hf O O Hf O Hf O O O O Hf O O O Hf O O Hf O O Hf Hf Hf O O O Hf O Hf O O O O O Hf Hf Hf Hf O O O Hf Hf O O Hf O O O Hf Hf Hf O Hf O O O O O Th O O O O Th Ge O O O O O O Th O O O Th Ge Th Th O", "tags": "001111000001101110010001101001100011101001111100110101001111100011011110122121111112121212212111211222211221211221212212121221111222122211212221111111111111111111111111", "positions_angstrom": [[3.377, 3.662, 5.69], [4.443, 4.417, 6.674], [7.235, 6.722, 8.799], [2.877, 2.943, 16.085], [9.697, 6.208, 11.04], [1.633, 6.602, 12.082], [4.053, 10.207, 8.139], [3.452, 9.07, 7.136], [10.32, 10.194, 5.504], [0.429, 7.787, 6.787], [9.6, 4.135, 7.002], [4.928, 6.863, 10.641], [4.94, 9.91, 9.505], [0.727, 4.237, 5.047], [6.126, 5.389, 14.956], [4.587, 0.337, 10.756], [0.488, 7.224, 11.122], [1.226, 7.245, 8.136], [0.24, 4.218, 8.12], [7.326, 4.301, 14.823], [5.361, 7.169, 6.619], [0.87, 9.965, 7.959], [9.397, 2.346, 5.013], [8.944, 8.738, 12.378], [0.824, 1.312, 9.762], [4.699, 8.564, 6.232], [7.448, 5.022, 12.12], [9.644, 3.925, 5.415], [10.428, 0.563, 8.634], [3.882, 5.757, 10.058], [9.106, 10.438, 9.286], [4.219, 6.012, 6.552], [7.773, 5.666, 7.646], [6.551, 6.678, 5.627], [1.007, 2.795, 10.394], [4.418, 2.418, 15.892], [10.384, 3.684, 9.589], [0.819, 9.331, 6.459], [2.493, 4.058, 14.981], [2.749, 7.837, 7.974], [1.814, 3.294, 5.893], [8.307, 7.929, 8.964], [2.927, 3.604, 17.634], [4.542, 7.04, 12.211], [6.616, 6.908, 15.006], [5.239, 1.302, 15.046], [6.019, 4.172, 6.282], [0.948, 5.666, 8.232], [7.951, 9.383, 9.631], [6.529, 9.956, 9.125], [9.992, 1.498, 7.381], [10.449, 8.612, 11.811], [1.41, 1.772, 5.483], [3.902, 4.136, 9.797], [2.364, 9.515, 6.008], [7.235, 5.285, 6.137], [8.571, 7.278, 13.059], [2.466, 3.472, 10.234], [0.861, 7.72, 9.64], [8.814, 5.787, 12.361], [9.85, 3.114, 12.91], [4.112, 3.984, 8.199], [5.928, 7.349, 8.147], [10.37, 1.303, 5.799], [6.485, 6.418, 10.235], [0.643, 2.774, 11.973], [1.483, 3.366, 7.491], [7.89, 9.158, 11.231], [4.605, 8.413, 10.162], [10.546, 9.6, 18.079], [5.043, 3.517, 10.748], [8.346, 4.826, 5.02], [1.771, 1.434, 19.899], [3.636, 5.303, 21.857], [10.635, 0.052, 21.854], [8.808, 1.432, 19.988], [7.135, 7.83, 21.666], [8.825, 3.968, 19.858], [7.209, 6.678, 18.07], [3.702, 7.908, 19.498], [5.482, 6.671, 19.997], [7.374, 4.107, 17.834], [9.383, 5.633, 16.287], [10.636, 3.829, 23.242], [3.644, 0.982, 18.209], [8.884, 2.535, 23.614], [5.261, 3.854, 19.367], [1.885, 1.165, 22.136], [5.43, 0.01, 16.043], [5.384, 7.787, 23.622], [3.636, 3.827, 23.239], [2.099, 9.191, 19.362], [5.387, 1.164, 22.136], [10.632, 4.285, 18.124], [1.826, 6.716, 20.022], [1.853, 1.66, 16.193], [3.634, 2.576, 21.653], [8.849, 0.155, 18.298], [5.438, 1.414, 19.961], [1.889, 4.975, 23.673], [3.635, 0.049, 21.85], [8.885, 6.421, 22.153], [1.885, 2.535, 23.607], [1.953, 9.6, 16.314], [1.865, 5.302, 18.467], [8.886, 10.232, 23.67], [10.636, 5.305, 21.861], [7.156, 8.073, 19.552], [10.634, 9.084, 23.249], [1.66, 0.39, 17.984], [3.647, 7.887, 14.619], [5.385, 2.534, 23.608], [10.628, 2.58, 21.655], [8.905, 5.442, 18.383], [5.386, 4.974, 23.672], [0.216, 8.246, 19.604], [10.626, 7.832, 21.667], [8.883, 7.788, 23.628], [6.111, 9.395, 13.577], [7.134, 2.578, 21.654], [8.478, 2.538, 12.301], [8.885, 1.168, 22.139], [7.108, 2.79, 19.53], [5.388, 6.416, 22.15], [7.137, 3.827, 23.241], [5.358, 9.195, 19.64], [7.219, 9.366, 17.837], [1.971, 3.967, 19.925], [5.466, 0.078, 18.138], [3.636, 9.083, 23.245], [7.137, 5.303, 21.858], [1.887, 10.23, 23.667], [10.589, 2.865, 19.601], [5.384, 10.23, 23.668], [1.883, 7.788, 23.62], [8.887, 4.976, 23.674], [5.577, 5.446, 18.165], [3.59, 2.601, 19.494], [7.136, 9.082, 23.248], [1.834, 6.726, 16.12], [1.886, 6.418, 22.15], [7.136, 0.05, 21.854], [3.633, 7.828, 21.665], [8.939, 6.705, 20.008], [10.67, 6.883, 18.078], [2.056, 10.077, 13.403], [3.057, 5.849, 13.645], [4.588, 1.186, 13.581], [8.849, 9.219, 19.828], [9.956, 8.362, 15.485], [8.904, 0.452, 16.168], [7.374, 8.962, 15.195], [10.515, 6.946, 16.246], [10.061, 2.361, 14.358], [10.418, 1.622, 18.024], [8.953, 9.83, 13.562], [3.659, 6.211, 18.297], [9.798, 4.738, 13.184], [5.118, 4.858, 13.736], [6.356, 3.169, 12.514], [4.128, 8.574, 17.504], [7.107, 1.485, 17.95], [5.184, 5.215, 16.271], [8.391, 2.735, 15.96], [3.005, 8.228, 16.186], [4.153, 9.586, 12.632], [0.458, 0.059, 14.651], [6.76, 1.811, 14.743]]}, "run_times": ["melt and quench of 2 cells with the learned potential PET-MAD, 64 runs (168 atoms): 3,576 to 6,918 s each on 4 vCPUs (AMD EPYC, Intel Xeon).", "r²SCAN relaxation, 127 runs (168 atoms): 183 to 1,219 s each on 16 vCPUs (AMD EPYC, Intel Xeon).", "HSE06 single point, 4 runs (168 atoms): 518 to 1,259 s each on 16 vCPUs (AMD EPYC, Intel Xeon)."]}